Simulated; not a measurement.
{"formula": "RhIrAsO6", "space_group": "P-31c", "property": "band gap", "method": {"name": "HSE06, without phonons or spin–orbit coupling", "program": "dft", "known_error": "In our tests HSE06 and r²SCAN disagreed on which magnets are half-metals, as on Co₂MnSi and Co₂FeSi, and we have no test of one spin's gap against measurement."}, "notes": ["HSE06 exaggerates a metal's splitting of the spins, and can make a half-metal of one that really has no such gap, or no moments.", "The calculation keeps the crystal's symmetry, so it could miss a gap that needs orbitals or charges to order, or atoms to pair.", "Spin–orbit coupling, which is left out, can open a gap in a partly filled 4d or 5d shell.", "An atomic sphere holds only a third to three quarters of a 4d or 5d ion's spin.", "The remaining notes are on the crystal's structure and ground state.", "Without a U, r²SCAN can turn an insulating oxide or halide with moments into a metal.", "The magnetic orders were compared without spin–orbit coupling, which is strong on Ir, and can change which is lowest.", "r²SCAN can give a metal moments that are too large, or that the real one lacks, and can choose the wrong order."], "values": {"band_gap_eV": 0.0, "gap_of_one_spin_eV": 2.11, "sizes_of_the_largest_moments_within_atomic_spheres_μB": {"Ir": 0.48}}, "structure": {"cell": {"a": 4.987, "c": 8.445}, "sites": [["Rh", "2b", 0, 0, 0], ["Ir", "2c", "1/3", "2/3", 0.25], ["As", "2d", "2/3", "1/3", 0.25], ["O", "12i", 0.0189, 0.3599, 0.6294]], "relaxed_in": "r²SCAN", "starting_structure": "a calculated one from the Alexandria database"}, "ground_state": {"method": "r²SCAN", "program": "dft", "energy_above_hull_meV_per_atom": 81, "band_gap_eV": 0.0, "band_gap_with_spin_orbit_eV": 0.0, "magnetic_order": "ferromagnetic"}, "notes_on_the_results": {"notes": ["The bands touch, cross or nearly do, so any gap is under 0.05 eV.", "The band edges aren't followed once the gap has closed, so how far the bands overlap or have crossed is unknown.", "It is a half-metal in HSE06: the majority spin has a gap of 2.11 eV, with the Fermi level about 0.3 eV above the gap's lower edge.", "In r²SCAN it isn't a half-metal.", "The remaining notes are on the crystal's structure and ground state.", "Spin–orbit coupling takes the ground state's density of states at the Fermi level from 0.35 to 0.47 per eV per atom.", "Spin–orbit coupling takes the ground state's largest spin moment from 0.35 to 0.17 μB."]}, "run_times": {"this_property": ["HSE06 single point with band energies, 2 runs (18 atoms, 96 k-points, bands at 6 k-points, spin-polarised): 77 s to 3.5 min each on 16 vCPUs.", "PBEsol+U single point, 6 runs (18 atoms, 18 k-points, spin-polarised): 8 to 21 s each on 4 vCPUs (Intel Xeon), summing to 90 s.", "PBEsol+U search for the lowest filling of the orbitals (18 atoms, 18 k-points, spin-polarised, light settings): 57 s on 4 vCPUs (Intel Xeon).", "Together these used 87 vCPU-minutes."]}}